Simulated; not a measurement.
{"material": "amorphous SiO₂/largely crystalline HfO₂ with an oxide layer of 75% Nb and 25% Ba", "family": "dipole layers between amorphous silica and largely crystalline hafnia", "design": {"dopant": "Nb", "codopant": "Ba", "share": 25}, "added_cations_1e14_per_cm2": {"Ba": 1.81, "Nb": 5.44}, "method": "Learned potentials made this structure. NEP89 quenched the two films, and PET-MAD relaxed them, and then, with every mass set to 25 u, melted the middle of the stack at 5000 K, held it at 3200 K for 4.5 ps, cooled it to 1400 K in 9 ps and then to 100 K, and relaxed it. r²SCAN at 500 eV (PAW, Γ point, dipole correction) then relaxed it for up to 12 steps, towards 0.12 eV/Å. Atoms tagged 0 stayed where the potentials put them, and those tagged 2 moved as one body. The undoped stacks' and crystalline oxides' values were calculated beforehand in the DFT code, with the same PAW files. A threshold shift is the vacuum step of a blank, which is the same stack with a layer of HfO₂, less this stack's.", "check_against_measurements": "This method missed its check: for six elements, differences between mean shifts were 0.32 V off, where 0.25 was allowed and predicting no change gives 0.44. That supports a large change's direction, and not its size. The other quantities are unchecked. No measured shift was compared for Ba. No measured shift was compared for Nb.", "limits": "There is no silicon channel, gate metal or fixed charge, and the layer was put at the interface by hand. The potentials have no explicit long-range electrostatics. PET-MAD's energies favour large dipoles more than r²SCAN's do, so it probably exaggerates differences between layers. The slab's free faces can set its gap. The melt's height is fixed by an assumed volume for each oxide, which the added thickness mostly repeats.", "note": "This is one small glass. Its step scatters from glass to glass by 0.6 to 1.2 V, depending on the layer, so only the mean of many is a prediction. A state's shares are as the DFT code divides it among the atoms, and another division would give other shares.", "zero_of_the_shifts": "The blank only adds HfO₂ to HfO₂, which should shift nothing, yet its vacuum step lies 0.26 ± 0.05 V from that of the stack with no layer, for an unknown cause. So the zero of these shifts is unsure by about that much, and those from the blank were mostly more negative than the measured ones.", "threshold_shift_of_all_cells_V": {"mean": -0.672, "standard_error": 0.066, "cells": 127, "mean_from_the_stack_with_no_layer": -0.406}, "r2SCAN": {"vacuum_step_hafnia_less_silica_eV": -1.389, "slab_gap_eV": 3.351, "highest_filled_state_shares": {"O": 0.93, "Si": 0.05, "Hf": 0.0, "Nb": 0.0, "Ba": 0.02}, "lowest_empty_state_shares": {"O": 0.3, "Si": 0.01, "Hf": 0.03, "Nb": 0.66, "Ba": 0.0}, "threshold_shift_V": 0.438, "largest_force_left_eV_per_angstrom": 0.157, "dopants": {"Ba": {"effective_coordination_number": 4.48, "oxygen_bond_angstrom": 2.638, "share_of_its_oxygens_on_Si": 0.3, "share_of_its_oxygens_on_Hf": 0.0}, "Nb": {"effective_coordination_number": 4.08, "oxygen_bond_angstrom": 1.885, "share_of_its_oxygens_on_Si": 0.05, "share_of_its_oxygens_on_Hf": 0.45}}, "Si_O_Si_bridges": 47, "oxygens_on_one_Si": 2, "O_O_bonds": 0}, "structure_from_the_learned_potentials": {"cell_angstrom": [10.5, 10.5, 30.0], "elements": "O O O O Si O O Si O O O Si O O Si O O Si O O O O O O O O O O Si O Si O Si O O Si O Si O O O O Si O Si O O Si O O Si Si Si O O Si O O O O O Si Si O Si Si O Si Si Si O O O O O O O O O O Hf Hf Hf Hf Hf O Hf O O Hf Hf O O O O O O O O Hf O O O Hf Hf O Hf O O Hf Hf O Hf O O Hf O O O O O O Hf O O Hf Hf Hf O O Hf Hf Hf O Hf O O O O O O O O O Nb O O O Nb O O O O O Ba O Ba O Nb O O Nb O O O O Nb O Nb", "tags": "0100001010110000100011001011011001110111011010101010100011111110001101102121212122212111221212222211221212211112222121111221121121112222111112211111111111111111111111111", "positions_angstrom": [[1.927, 1.31, 7.816], [8.024, 8.417, 12.378], [3.949, 4.829, 6.045], [0.362, 1.265, 5.695], [1.901, 1.433, 6.183], [4.692, 8.739, 5.561], [6.714, 6.188, 12.542], [2.369, 4.428, 6.175], [1.145, 1.295, 12.456], [0.579, 6.617, 7.619], [1.198, 6.614, 12.191], [5.52, 5.356, 11.794], [9.398, 4.539, 7.396], [5.057, 4.369, 8.246], [8.849, 8.543, 6.241], [2.846, 0.21, 5.669], [0.811, 9.142, 12.156], [0.757, 1.27, 8.933], [10.086, 7.746, 5.52], [2.122, 8.178, 6.04], [9.308, 0.298, 11.97], [9.224, 6.116, 12.657], [7.41, 8.107, 5.608], [7.438, 3.297, 8.621], [5.184, 2.675, 10.109], [5.612, 6.641, 6.855], [4.968, 7.891, 9.664], [2.532, 7.958, 10.49], [5.364, 5.053, 6.815], [0.441, 4.138, 12.173], [4.163, 2.86, 11.375], [6.166, 9.104, 7.679], [8.04, 3.655, 7.144], [2.73, 3.524, 10.93], [0.495, 5.042, 9.759], [8.959, 8.116, 9.431], [9.86, 1.13, 8.128], [0.462, 0.152, 11.648], [4.218, 1.332, 11.952], [0.566, 2.577, 9.857], [2.357, 2.89, 5.622], [8.255, 9.468, 10.005], [8.044, 6.861, 11.848], [6.804, 4.389, 6.334], [1.127, 3.816, 10.699], [1.598, 4.3, 7.631], [4.448, 9.142, 11.922], [5.981, 8.136, 6.371], [6.652, 0.142, 11.844], [1.528, 5.65, 5.42], [5.084, 0.062, 11.397], [9.491, 1.085, 6.541], [6.06, 3.784, 9.347], [8.904, 10.156, 6.089], [3.611, 9.394, 7.867], [0.962, 7.053, 6.102], [4.882, 3.969, 12.37], [10.454, 7.893, 10.023], [8.158, 6.893, 10.225], [0.841, 0.089, 10.037], [6.305, 4.958, 10.43], [8.045, 9.866, 11.574], [4.048, 7.845, 11.0], [8.875, 8.168, 7.815], [4.966, 9.235, 8.758], [0.256, 5.11, 8.134], [4.304, 6.417, 11.699], [0.234, 5.585, 12.958], [3.306, 9.262, 6.267], [1.085, 7.888, 11.185], [5.064, 10.488, 9.766], [8.444, 2.309, 6.321], [2.583, 6.653, 24.518], [2.544, 8.094, 20.698], [2.579, 1.404, 24.521], [9.86, 7.138, 16.463], [6.08, 9.093, 24.576], [9.544, 2.852, 20.717], [4.328, 1.443, 22.566], [6.174, 2.86, 20.69], [9.581, 5.282, 23.046], [4.331, 2.696, 24.15], [0.832, 7.945, 24.148], [9.598, 4.336, 19.267], [7.83, 7.946, 24.148], [4.378, 3.349, 19.054], [0.821, 6.993, 20.397], [0.836, 0.402, 18.998], [7.83, 1.446, 22.566], [0.831, 2.695, 24.149], [0.832, 1.734, 20.468], [2.581, 9.094, 24.58], [9.597, 8.099, 20.642], [0.832, 4.167, 22.76], [0.827, 1.444, 22.564], [2.581, 3.845, 24.578], [9.58, 6.65, 24.518], [7.828, 6.695, 22.563], [4.359, 0.582, 18.941], [2.488, 9.569, 19.209], [6.079, 6.652, 24.518], [9.581, 3.841, 24.571], [2.566, 5.559, 20.769], [2.583, 0.032, 23.051], [9.633, 9.605, 19.145], [6.08, 1.403, 24.521], [6.081, 5.282, 23.047], [7.879, 5.658, 19.019], [0.838, 8.416, 18.876], [7.847, 7.051, 20.438], [4.346, 1.847, 20.527], [7.83, 9.419, 22.76], [6.081, 0.032, 23.05], [9.581, 9.09, 24.572], [6.081, 3.844, 24.575], [7.867, 1.725, 20.448], [4.329, 6.693, 22.561], [4.333, 8.543, 19.006], [5.958, 5.585, 20.849], [2.624, 0.304, 20.89], [2.582, 2.833, 20.716], [4.33, 4.166, 22.761], [4.33, 7.944, 24.148], [9.537, 0.304, 20.873], [4.256, 5.874, 18.66], [7.831, 2.696, 24.149], [6.105, 9.581, 19.283], [6.166, 4.348, 19.238], [4.331, 9.417, 22.762], [0.807, 3.213, 19.017], [2.541, 4.253, 19.155], [4.312, 7.042, 20.436], [9.582, 0.032, 23.048], [0.835, 9.418, 22.762], [2.581, 5.281, 23.048], [7.83, 4.168, 22.759], [6.085, 0.323, 20.904], [9.406, 10.003, 17.104], [7.958, 4.689, 14.948], [7.8, 0.477, 18.876], [8.115, 2.043, 15.996], [9.581, 1.4, 24.521], [0.83, 6.693, 22.564], [9.686, 5.572, 20.896], [7.888, 3.873, 16.503], [6.084, 8.091, 20.735], [0.465, 5.377, 14.555], [2.219, 6.993, 16.403], [0.596, 5.928, 16.523], [4.286, 4.982, 15.335], [2.912, 9.812, 17.038], [2.912, 2.036, 17.232], [0.751, 5.755, 18.695], [7.793, 8.467, 18.897], [10.328, 2.296, 14.154], [7.672, 9.92, 15.01], [7.487, 7.347, 15.15], [5.991, 10.223, 17.178], [3.957, 6.247, 16.708], [5.176, 7.449, 16.266], [2.474, 4.524, 17.061], [4.138, 0.619, 16.98], [4.708, 1.782, 15.518], [9.678, 4.415, 17.078], [7.887, 3.165, 18.784], [2.215, 3.004, 14.535], [3.43, 3.26, 15.751], [6.232, 4.451, 17.149], [7.815, 0.228, 16.574]]}, "structure_after_r2SCAN": {"cell_angstrom": [10.5, 10.5, 30.0], "elements": "O O O O Si O O Si O O O Si O O Si O O Si O O O O O O O O O O Si O Si O Si O O Si O Si O O O O Si O Si O O Si O O Si Si Si O O Si O O O O O Si Si O Si Si O Si Si Si O O O O O O O O O O Hf Hf Hf Hf Hf O Hf O O Hf Hf O O O O O O O O Hf O O O Hf Hf O Hf O O Hf Hf O Hf O O Hf O O O O O O Hf O O Hf Hf Hf O O Hf Hf Hf O Hf O O O O O O O O O Nb O O O Nb O O O O O Ba O Ba O Nb O O Nb O O O O Nb O Nb", "tags": "0100001010110000100011001011011001110111011010101010100011111110001101102121212122212111221212222211221212211112222121111221121121112222111112211111111111111111111111111", "positions_angstrom": [[1.927, 1.31, 7.816], [8.047, 8.473, 12.288], [3.949, 4.829, 6.045], [0.362, 1.265, 5.695], [1.901, 1.433, 6.183], [4.692, 8.739, 5.561], [6.644, 6.33, 12.447], [2.369, 4.428, 6.175], [1.129, 1.29, 12.608], [0.579, 6.617, 7.619], [1.178, 6.644, 12.076], [5.486, 5.412, 11.756], [9.398, 4.539, 7.396], [5.057, 4.369, 8.246], [8.849, 8.543, 6.241], [2.846, 0.21, 5.669], [0.767, 9.18, 12.18], [0.757, 1.27, 8.933], [10.086, 7.746, 5.52], [2.122, 8.178, 6.04], [9.296, 0.36, 11.893], [9.194, 6.104, 12.451], [7.41, 8.107, 5.608], [7.438, 3.297, 8.621], [5.201, 2.683, 10.126], [5.612, 6.641, 6.855], [4.959, 7.902, 9.67], [2.517, 8.087, 10.484], [5.364, 5.053, 6.815], [0.439, 4.127, 12.127], [4.161, 2.884, 11.375], [6.166, 9.104, 7.679], [8.04, 3.655, 7.144], [2.74, 3.532, 10.887], [0.504, 5.062, 9.747], [8.928, 8.183, 9.414], [9.86, 1.13, 8.128], [0.442, 0.215, 11.708], [4.202, 1.352, 11.951], [0.562, 2.603, 9.816], [2.357, 2.89, 5.622], [8.208, 9.543, 9.937], [8.005, 6.911, 11.749], [6.804, 4.389, 6.334], [1.13, 3.822, 10.674], [1.598, 4.3, 7.631], [4.474, 9.154, 11.932], [5.981, 8.136, 6.371], [6.638, 0.193, 11.802], [1.528, 5.65, 5.42], [5.073, 0.087, 11.382], [9.491, 1.085, 6.541], [6.063, 3.789, 9.347], [8.904, 10.156, 6.089], [3.611, 9.394, 7.867], [0.962, 7.053, 6.102], [4.897, 4.007, 12.36], [10.421, 7.983, 10.007], [8.093, 6.958, 10.131], [0.884, 0.157, 10.099], [6.289, 4.983, 10.411], [8.039, 9.944, 11.509], [4.022, 7.881, 10.996], [8.875, 8.168, 7.815], [4.966, 9.235, 8.758], [0.256, 5.11, 8.134], [4.227, 6.424, 11.651], [0.193, 5.595, 12.791], [3.306, 9.262, 6.267], [1.06, 7.973, 11.159], [5.032, 10.497, 9.756], [8.444, 2.309, 6.321], [2.494, 7.169, 24.049], [2.446, 8.606, 20.23], [2.49, 1.919, 24.052], [9.823, 7.587, 16.0], [5.992, 9.609, 24.107], [9.464, 3.336, 20.272], [4.239, 1.959, 22.097], [6.071, 3.353, 20.243], [9.492, 5.798, 22.577], [4.242, 3.212, 23.682], [0.743, 8.461, 23.679], [9.513, 4.801, 18.84], [7.741, 8.462, 23.679], [4.268, 3.785, 18.581], [0.732, 7.504, 19.947], [0.752, 0.905, 18.497], [7.741, 1.962, 22.097], [0.742, 3.211, 23.68], [0.75, 2.222, 19.996], [2.493, 9.609, 24.111], [9.494, 8.604, 20.16], [0.744, 4.683, 22.291], [0.738, 1.96, 22.095], [2.492, 4.36, 24.109], [9.491, 7.166, 24.049], [7.739, 7.211, 22.094], [4.23, 1.094, 18.427], [2.394, 10.057, 18.726], [5.99, 7.168, 24.049], [9.492, 4.357, 24.102], [2.487, 6.072, 20.335], [2.494, 0.548, 22.582], [9.544, 10.097, 18.664], [5.992, 1.919, 24.052], [5.992, 5.798, 22.578], [7.771, 6.127, 18.523], [0.742, 8.903, 18.403], [7.759, 7.526, 19.953], [4.248, 2.327, 20.059], [7.742, 9.934, 22.291], [5.992, 0.548, 22.582], [9.493, 9.606, 24.103], [5.993, 4.36, 24.106], [7.77, 2.213, 19.982], [4.24, 7.209, 22.092], [4.238, 9.05, 18.563], [5.886, 6.093, 20.394], [2.539, 0.811, 20.404], [2.491, 3.339, 20.272], [4.242, 4.682, 22.292], [4.242, 8.46, 23.679], [9.455, 0.799, 20.388], [4.203, 6.349, 18.263], [7.742, 3.212, 23.68], [6.03, 10.058, 18.802], [6.045, 4.82, 18.795], [4.242, 9.932, 22.293], [0.74, 3.687, 18.548], [2.47, 4.754, 18.728], [4.229, 7.554, 19.988], [9.494, 0.547, 22.58], [0.746, 9.934, 22.293], [2.492, 5.797, 22.579], [7.742, 4.684, 22.29], [5.975, 0.821, 20.414], [9.346, 10.561, 16.616], [7.831, 5.271, 14.67], [7.702, 0.958, 18.403], [8.146, 2.536, 15.539], [9.492, 1.915, 24.052], [0.741, 7.208, 22.095], [9.58, 6.088, 20.426], [7.802, 4.325, 16.122], [6.019, 8.594, 20.257], [0.454, 5.526, 14.392], [2.14, 7.478, 16.011], [0.544, 6.372, 16.154], [4.303, 5.627, 14.86], [2.809, 10.284, 16.539], [2.768, 2.462, 16.498], [0.716, 6.218, 18.276], [7.711, 8.936, 18.389], [11.005, 2.097, 14.781], [7.603, 10.398, 14.56], [7.396, 7.844, 14.921], [5.909, 10.674, 16.712], [3.88, 6.77, 16.302], [5.113, 7.993, 16.009], [2.558, 4.975, 16.623], [4.066, 1.081, 16.499], [4.881, 2.307, 15.185], [9.591, 4.879, 16.721], [7.798, 3.64, 18.363], [2.55, 3.527, 13.941], [3.64, 3.817, 15.251], [6.06, 4.775, 16.72], [7.709, 0.747, 16.093]]}, "run_times": ["melt and quench of 2 cells with the learned potential PET-MAD, 64 runs (169 atoms): 2,236 to 5,344 s each on 4 vCPUs (AMD EPYC, Intel Xeon).", "r²SCAN relaxation, 127 runs (169 atoms): 127 to 1,087 s each on 16 vCPUs (AMD EPYC, Intel Xeon).", "HSE06 single point, 4 runs (169 atoms): 777 to 958 s each on 16 vCPUs (Intel Xeon)."]}